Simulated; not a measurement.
{"material": "amorphous SiO₂/largely crystalline HfO₂ with an oxide layer of 50% Lu and 50% Nd", "family": "dipole layers between amorphous silica and largely crystalline hafnia", "design": {"dopant": "Lu", "codopant": "Nd", "share": 50}, "added_cations_1e14_per_cm2": {"Lu": 3.63, "Nd": 3.63}, "method": "Learned potentials made this structure. NEP89 quenched the two films, and PET-MAD relaxed them, and then, with every mass set to 25 u, melted the middle of the stack at 5000 K, held it at 3200 K for 4.5 ps, cooled it to 1400 K in 9 ps and then to 100 K, and relaxed it. r²SCAN in our DFT code at 500 eV (PAW, Γ point, dipole correction) then relaxed it for up to 12 steps, towards 0.12 eV/Å. Atoms tagged 0 stayed where the potentials put them, and those tagged 2 moved as one body. The undoped stacks' and crystalline oxides' values were calculated beforehand in our DFT code, with the same PAW files. A threshold shift is the vacuum step of a blank, which is the same stack with a layer of HfO₂, less this stack's. The learned potential is poor for open 4f shells, so it melted La in place of Nd, and only the DFT relaxation tells the two apart. There Nd is trivalent, with its 4f electrons held in the core, so their levels are left out of the gap.", "check_against_measurements": "This method missed its check: for six elements, differences between mean shifts were 0.32 V off, where 0.25 was allowed and predicting no change gives 0.44. That supports a large change's direction, and not its size. The other quantities are unchecked. No measured shift was compared for Lu. No measured shift was compared for Nd.", "limits": "There is no silicon channel, gate metal or fixed charge, and the layer was put at the interface by hand. The potentials have no explicit long-range electrostatics. PET-MAD's energies favour large dipoles more than r²SCAN's do, so it probably exaggerates differences between layers. The slab's free faces can set its gap. The melt's height is fixed by an assumed volume for each oxide, which the added thickness mostly repeats.", "note": "This is one small glass. Its step scatters from glass to glass by 0.6 to 1.2 V, depending on the layer, so only the mean of many is a prediction. A state's shares are as our DFT code divides it among the atoms, and another division would give other shares.", "caution": "Some of these results are doubtful; see the notes after them.", "zero_of_the_shifts": "The blank only adds HfO₂ to HfO₂, which should shift nothing, yet its vacuum step lies 0.26 ± 0.05 V from that of the stack with no layer, for an unknown cause. So the zero of these shifts is unsure by about that much, and those from the blank were mostly more negative than the measured ones.", "threshold_shift_of_all_cells_V": {"mean": -0.295, "standard_error": 0.064, "cells": 128, "mean_from_the_stack_with_no_layer": -0.03}, "r2SCAN": {"vacuum_step_hafnia_less_silica_eV": -0.941, "slab_gap_eV": 4.267, "highest_filled_state_shares": {"O": 0.94, "Si": 0.02, "Hf": 0.01, "Lu": 0.01, "Nd": 0.01}, "lowest_empty_state_shares": {"O": 0.58, "Si": 0.05, "Hf": 0.08, "Lu": 0.13, "Nd": 0.16}, "threshold_shift_V": 0.173, "largest_force_left_eV_per_angstrom": 0.068, "dopants": {"Lu": {"effective_coordination_number": 5.02, "oxygen_bond_angstrom": 2.181, "share_of_its_oxygens_on_Si": 0.65, "share_of_its_oxygens_on_Hf": 0.35}, "Nd": {"effective_coordination_number": 5.03, "oxygen_bond_angstrom": 2.374, "share_of_its_oxygens_on_Si": 0.67, "share_of_its_oxygens_on_Hf": 0.38}}, "Si_O_Si_bridges": 40, "oxygens_on_one_Si": 16, "O_O_bonds": 0}, "structure_from_the_learned_potentials": {"cell_angstrom": [10.5, 10.5, 29.0], "elements": "O Si Si O O Si Si O O Si O O O O O O Si Si O O O O O Si O O O O O Si O O Si Si Si O O O O O Si O Si O O Si O Si O O O O O O Si Si Si O Si O Si O O O O O Si Si Si O O O O O Hf O O O O O Hf O Hf O Hf O O O O Hf O O O O O Hf O Hf Hf O Hf O O Hf Hf O O O O Hf O O Hf O O Hf Hf O Hf Hf O Hf Hf O O O Hf O O O O Hf O Hf O O Hf Hf O O O O O O O O Lu Lu O O Nd O Nd Nd O Lu Lu O O O O O Nd O", "tags": "10001001011011011111001100001111101001110010110010011001110010110010011122221221212122121122222112222121121211221221121211111121211221122211111111111111111111111111", "positions_angstrom": [[1.327, 4.926, 9.67], [0.858, 0.258, 6.423], [0.683, 7.931, 6.075], [0.767, 7.976, 7.706], [6.518, 1.47, 9.619], [5.648, 7.048, 6.33], [1.409, 3.101, 6.488], [5.197, 4.646, 12.262], [6.904, 7.275, 5.278], [4.2, 9.995, 12.513], [10.391, 9.825, 12.064], [8.52, 2.298, 7.951], [6.936, 2.156, 13.08], [3.607, 8.519, 12.041], [2.857, 6.079, 7.795], [5.105, 9.623, 13.775], [8.231, 2.978, 12.432], [6.344, 2.383, 14.667], [8.912, 7.91, 10.923], [1.3, 7.252, 12.034], [10.346, 3.455, 6.23], [1.143, 9.414, 5.541], [1.4, 4.798, 13.029], [9.334, 9.45, 10.922], [4.306, 6.373, 5.674], [8.108, 4.556, 6.729], [7.948, 8.412, 7.362], [8.141, 2.042, 5.478], [5.224, 0.171, 11.389], [7.629, 2.612, 9.324], [1.95, 8.803, 9.96], [7.842, 4.524, 12.916], [6.516, 5.481, 12.564], [8.178, 8.204, 5.742], [6.531, 0.071, 10.43], [1.36, 10.481, 7.946], [1.685, 6.778, 5.547], [1.771, 2.383, 10.829], [6.319, 9.376, 9.358], [6.527, 1.076, 15.651], [8.206, 0.493, 6.031], [6.148, 6.028, 7.478], [0.355, 5.885, 12.504], [6.993, 0.261, 7.126], [2.556, 8.088, 14.83], [2.519, 7.798, 11.084], [1.627, 2.932, 8.075], [8.802, 3.104, 6.554], [10.001, 9.665, 9.457], [5.395, 8.51, 7.059], [6.852, 3.969, 8.98], [7.973, 10.347, 11.118], [3.315, 6.612, 10.345], [9.749, 0.4, 6.545], [2.838, 5.842, 6.201], [1.924, 3.374, 9.599], [8.555, 6.381, 10.594], [7.071, 6.204, 11.219], [6.639, 9.308, 7.794], [1.596, 1.596, 5.855], [1.035, 1.092, 15.464], [2.412, 4.269, 5.915], [2.824, 7.416, 17.872], [9.63, 2.511, 12.976], [9.667, 7.594, 5.552], [8.064, 9.692, 5.036], [2.827, 5.503, 9.3], [0.899, 9.18, 8.796], [7.376, 5.182, 8.046], [8.414, 6.017, 9.006], [8.849, 3.063, 18.625], [3.511, 4.01, 9.583], [4.631, 6.53, 22.152], [4.301, 8.28, 23.963], [3.152, 10.03, 23.537], [7.11, 4.78, 23.917], [8.248, 5.674, 18.477], [9.554, 8.283, 23.96], [7.153, 10.034, 21.958], [2.386, 0.43, 16.128], [0.489, 1.28, 22.431], [0.62, 4.837, 20.257], [5.746, 4.78, 22.439], [5.948, 8.324, 20.283], [3.156, 3.03, 23.535], [1.858, 4.786, 23.913], [3.644, 2.592, 18.969], [7.158, 6.524, 21.956], [7.001, 3.687, 15.34], [7.372, 10.037, 19.798], [4.629, 3.03, 22.144], [4.627, 10.033, 22.153], [9.88, 6.534, 22.147], [1.856, 1.28, 23.903], [9.553, 4.786, 23.964], [1.96, 9.845, 19.864], [3.13, 5.032, 19.676], [8.409, 6.531, 23.54], [5.744, 1.282, 22.442], [9.551, 1.276, 23.959], [8.407, 3.031, 23.545], [6.051, 1.218, 20.339], [1.903, 3.034, 21.951], [2.038, 3.215, 19.847], [4.647, 4.528, 18.39], [7.159, 3.031, 21.959], [8.379, 8.193, 19.555], [9.879, 3.034, 22.155], [0.887, 3.115, 18.246], [10.015, 1.333, 18.483], [9.873, 10.03, 22.142], [7.112, 8.28, 23.909], [10.018, 4.741, 18.358], [1.903, 10.028, 21.95], [1.908, 6.53, 21.951], [7.164, 2.797, 19.791], [7.062, 6.559, 19.782], [4.298, 1.285, 23.963], [4.627, 8.391, 18.599], [3.155, 6.529, 23.538], [6.027, 3.066, 18.155], [9.62, 8.31, 17.855], [1.899, 6.698, 19.736], [10.055, 6.561, 13.776], [6.301, 6.484, 13.838], [10.175, 4.845, 16.366], [0.494, 4.784, 22.436], [5.0, 8.556, 16.439], [1.86, 8.282, 23.907], [3.65, 4.313, 16.732], [0.715, 8.321, 20.371], [8.407, 10.03, 23.539], [7.109, 1.285, 23.918], [2.17, 8.927, 16.684], [5.496, 6.476, 18.444], [4.3, 4.776, 23.958], [0.493, 8.284, 22.432], [5.741, 8.282, 22.439], [0.337, 8.404, 16.13], [8.599, 1.116, 20.04], [6.192, 4.676, 20.285], [6.009, 9.996, 18.274], [0.688, 9.796, 18.256], [3.265, 8.238, 20.18], [0.995, 1.267, 20.143], [8.2, 7.89, 16.479], [0.794, 1.322, 12.573], [0.581, 8.489, 13.945], [3.008, 0.556, 12.627], [8.612, 10.22, 17.912], [4.418, 1.466, 17.081], [8.32, 2.846, 10.777], [4.184, 2.71, 12.17], [1.698, 4.463, 15.375], [3.326, 10.037, 18.334], [6.997, 9.678, 16.439], [4.659, 7.796, 14.544], [0.493, 0.055, 14.355], [1.529, 2.353, 14.548], [0.325, 6.671, 18.393], [10.381, 1.419, 16.516], [4.727, 2.469, 14.418], [8.191, 5.606, 15.375], [9.778, 5.564, 11.313]]}, "structure_after_r2SCAN": {"cell_angstrom": [10.5, 10.5, 29.0], "elements": "O Si Si O O Si Si O O Si O O O O O O Si Si O O O O O Si O O O O O Si O O Si Si Si O O O O O Si O Si O O Si O Si O O O O O O Si Si Si O Si O Si O O O O O Si Si Si O O O O O Hf O O O O O Hf O Hf O Hf O O O O Hf O O O O O Hf O Hf Hf O Hf O O Hf Hf O O O O Hf O O Hf O O Hf Hf O Hf Hf O Hf Hf O O O Hf O O O O Hf O Hf O O Hf Hf O O O O O O O O Lu Lu O O Nd O Nd Nd O Lu Lu O O O O O Nd O", "tags": "10001001011011011111001100001111101001110010110010011001110010110010011122221221212122121122222112222121121211221221121211111121211221122211111111111111111111111111", "positions_angstrom": [[1.493, 4.867, 9.752], [0.858, 0.258, 6.423], [0.683, 7.931, 6.075], [0.767, 7.976, 7.706], [6.519, 1.484, 9.645], [5.648, 7.048, 6.33], [1.409, 3.101, 6.488], [5.252, 4.549, 12.195], [6.904, 7.275, 5.278], [4.278, 9.906, 12.515], [10.441, 9.782, 11.987], [8.52, 2.298, 7.951], [6.992, 2.081, 12.956], [3.66, 8.479, 11.962], [2.857, 6.079, 7.795], [5.208, 9.426, 13.72], [8.313, 2.896, 12.356], [6.451, 2.276, 14.583], [8.916, 7.877, 10.921], [1.356, 7.171, 11.878], [10.346, 3.455, 6.23], [1.143, 9.414, 5.541], [1.499, 4.709, 12.819], [9.345, 9.415, 10.888], [4.306, 6.373, 5.674], [8.108, 4.556, 6.729], [7.948, 8.412, 7.362], [8.141, 2.042, 5.478], [5.288, 0.151, 11.412], [7.639, 2.613, 9.307], [1.991, 8.8, 9.916], [7.933, 4.447, 12.812], [6.577, 5.372, 12.47], [8.178, 8.204, 5.742], [6.57, 0.068, 10.428], [1.36, 10.481, 7.946], [1.685, 6.778, 5.547], [2.054, 2.308, 10.787], [6.33, 9.381, 9.357], [6.661, 0.93, 15.496], [8.206, 0.493, 6.031], [6.148, 6.028, 7.478], [0.438, 5.789, 12.328], [6.993, 0.261, 7.126], [2.574, 7.938, 14.62], [2.594, 7.762, 10.988], [1.627, 2.932, 8.075], [8.802, 3.104, 6.554], [9.982, 9.64, 9.418], [5.395, 8.51, 7.059], [6.852, 3.969, 8.98], [8.007, 10.329, 11.106], [3.457, 6.61, 10.271], [9.749, 0.4, 6.545], [2.838, 5.842, 6.201], [2.099, 3.328, 9.569], [8.588, 6.352, 10.53], [7.104, 6.127, 11.132], [6.639, 9.308, 7.794], [1.596, 1.596, 5.855], [1.172, 1.025, 15.336], [2.412, 4.269, 5.915], [2.804, 7.303, 17.633], [9.706, 2.397, 12.882], [9.667, 7.594, 5.552], [8.064, 9.692, 5.036], [2.952, 5.466, 9.276], [0.899, 9.18, 8.796], [7.376, 5.182, 8.046], [8.443, 6.032, 8.939], [8.877, 2.874, 18.391], [3.664, 3.978, 9.42], [4.691, 6.32, 21.865], [4.361, 8.069, 23.676], [3.213, 9.82, 23.25], [7.17, 4.57, 23.63], [8.276, 5.472, 18.178], [9.614, 8.073, 23.673], [7.213, 9.823, 21.671], [2.503, 0.368, 16.026], [0.549, 1.07, 22.144], [0.679, 4.634, 19.98], [5.806, 4.569, 22.152], [5.996, 8.13, 20.007], [3.216, 2.819, 23.248], [1.918, 4.575, 23.626], [3.634, 2.478, 18.519], [7.219, 6.314, 21.669], [7.106, 3.584, 15.213], [7.42, 9.833, 19.517], [4.689, 2.82, 21.857], [4.687, 9.823, 21.866], [9.94, 6.323, 21.86], [1.916, 1.07, 23.616], [9.613, 4.575, 23.677], [2.004, 9.641, 19.61], [3.175, 4.849, 19.355], [8.469, 6.32, 23.253], [5.804, 1.072, 22.155], [9.611, 1.066, 23.672], [8.467, 2.821, 23.258], [6.066, 1.014, 20.033], [1.963, 2.824, 21.664], [2.088, 3.038, 19.553], [4.661, 4.371, 18.02], [7.219, 2.82, 21.672], [8.413, 7.986, 19.289], [9.939, 2.824, 21.868], [0.902, 2.92, 17.997], [10.055, 1.149, 18.249], [9.933, 9.82, 21.855], [7.172, 8.07, 23.622], [10.051, 4.542, 18.085], [1.963, 9.817, 21.663], [1.968, 6.32, 21.664], [7.17, 2.612, 19.491], [7.103, 6.349, 19.49], [4.358, 1.074, 23.676], [4.666, 8.189, 18.371], [3.215, 6.319, 23.251], [6.04, 2.875, 17.85], [9.671, 8.125, 17.608], [1.931, 6.498, 19.46], [10.14, 6.414, 13.624], [6.42, 6.38, 13.743], [10.243, 4.672, 16.115], [0.554, 4.574, 22.149], [4.99, 8.387, 16.234], [1.92, 8.072, 23.62], [3.705, 4.534, 16.356], [0.75, 8.123, 20.085], [8.467, 9.819, 23.252], [7.17, 1.074, 23.631], [2.209, 8.822, 16.464], [5.537, 6.298, 18.169], [4.36, 4.566, 23.671], [0.553, 8.074, 22.145], [5.802, 8.071, 22.152], [0.371, 8.264, 15.904], [8.63, 0.911, 19.779], [6.238, 4.474, 19.999], [6.054, 9.806, 17.986], [0.744, 9.62, 18.004], [3.308, 8.02, 19.938], [1.049, 1.072, 19.877], [8.252, 7.671, 16.224], [0.934, 1.274, 12.483], [0.618, 8.395, 13.766], [3.116, 0.489, 12.637], [8.65, 10.01, 17.644], [4.596, 1.112, 16.967], [8.406, 2.815, 10.708], [4.384, 2.521, 12.136], [1.761, 4.451, 15.117], [3.403, 9.864, 18.139], [7.047, 9.452, 16.137], [4.658, 7.541, 14.389], [0.735, -0.047, 14.211], [1.624, 2.307, 14.437], [0.343, 6.469, 18.14], [10.42, 1.241, 16.297], [4.832, 2.307, 14.347], [8.314, 5.487, 15.15], [9.831, 5.508, 11.162]]}, "notes_on_the_results": {"known_limit": "Where our DFT code holds a lanthanide's 4f shell in the core, it uses pslibrary's PAW files with an added f projector. That projector was set by agreement with VASP, so a repeat in VASP isn't wholly independent. "}, "run_times": ["melt and quench of 2 cells with the learned potential PET-MAD, 64 runs (164 atoms): 2,451 to 6,297 s each on 4 vCPUs (AMD EPYC, Intel Xeon).", "r²SCAN relaxation in our DFT code, 128 runs (164 atoms): 128 to 1,250 s each on 16 vCPUs (AMD EPYC, Intel Xeon).", "HSE06 single point in our DFT code, 4 runs (164 atoms): 422 to 1,020 s each on 16 vCPUs (AMD EPYC, Intel Xeon)."]}